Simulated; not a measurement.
{"fragment": "SiH2Cl2", "formula": "SiH2Cl2", "face": "tetragonal WSi₂(112)", "about": "Part of a network of reactions for the thermal atomic layer deposition of WSi2 on itself. The slab was cut from the crystal at rev-vdW-DF2's lattice (a = 3.226, c = 7.858 Å), and is 8.4 Å thick, with its lowest 57% of atoms held and Si outermost. In rev-vdW-DF2 it had the lowest surface energy of 19 endings of 9 low-index faces that aren't polar, each in its smallest cell, at chemical potentials midway between those of the film's equilibria with its two neighbouring solids. In rev-vdW-DF2's tests of this slab with Cl, CO and an adatom, a finer k-mesh than the energies' moved an energy of adsorption by up to 0.005 eV (0.3%), a wider cell (where the site was the same) by 0.04 eV (2.4%), and more held layers by 0.09 eV (5.5%), where the percentages are of those energies' mean size. Its outer atoms shift off their symmetric places, in patterns that lie within 0.02 eV a cell of one another. The film is taken to be this form of the crystal, though it may grow in another, or be amorphous.", "method": "Plane-wave PAW DFT. rev-vdW-DF2 made the structures and vibrations, from starts that learned potentials proposed, and r²SCAN+rVV10, optB88-vdW and RPBE are single points on those structures. optB88-vdW is close kin to rev-vdW-DF2, so their agreement shows little, and RPBE has no dispersion, so it binds large fragments too weakly. A star marks what is adsorbed. Each fragment is alone in its cell on a clean face, where a film that grows is crowded and rough. Energies are electronic, with no zero-point energy unless they say so. The slab is W24Si60, with its lowest 48 atoms held, in a cell of 1.24 nm² by 27.5 Å, with a dipole correction. Its k-mesh is 2×2 shifted for structures and 3×3 for energies, which are extrapolated from a Gaussian smearing of 0.2 eV. Each energy had a search for lower electronic states. rev-vdW-DF2's also tested for a magnet, and the other methods have spin only where it found one. Free molecules and solids were relaxed in rev-vdW-DF2 too, in cells and meshes of their own, and each method has one cutoff for them and the slab. Atoms count as bonded within 1.22 times the sum of their covalent radii plus 0.1 Å, and hollows of different stacking aren't told apart. Wavenumbers are with the slab held still, so by the reduced mass the stretch of a bond to one of its atoms is too low, by up to about half where that atom is much the lighter.", "search": "The learned potential PET-MAD relaxed 112 starts, which were made by bringing the free molecule down onto the face, so a form that lies behind a barrier isn't among them. It then tried 64 changes to the lowest. Another learned potential relaxed 144 more starts. DFT relaxed 5 of the proposed structures.", "known_errors": ["Against 9 binding energies of H, O and small molecules on Ru, Rh and Ir, derived from measurements, the mean absolute error was 0.33 eV (29% of the mean size) in rev-vdW-DF2, 0.49 (43%) in r²SCAN+rVV10, 0.33 (29%) in optB88-vdW and 0.29 (25%) in RPBE. In rev-vdW-DF2, all of them were too strong. RPBE's error is mostly that of NH₃ and two alkanes, which it binds too weakly or not at all. In rev-vdW-DF2, 7 differences between them of over 0.2 eV (0.61 on average) were 25% off, and 100% had the right sign. So rev-vdW-DF2 missed our pass mark (0.2 eV and 25%, with differences under 50% off and 85% right in sign). Trends between faces are barely tested. No measured case had a halogen, a precursor or a large ligand, or was on Mo or a compound.", "A random 75 early fragments were searched again, about three times as hard and from another seed. In rev-vdW-DF2 that found a state over 0.1 eV lower (3% of a mean formation energy) in 6 of them, by at most 0.8 eV. The larger ones among them had had about 50 to 65 starts on PET-MAD, where later ones have 112."], "adsorption_energy_eV": {"reaction": "SiH2Cl2(g) → SiH2Cl2*", "rev-vdW-DF2": -0.38, "r²SCAN+rVV10": -0.39, "optB88-vdW": -0.46, "RPBE": 0.18, "range": "0.64 eV, 182% of their mean size (0.08 eV without RPBE)", "signs": "differ, but only by RPBE's"}, "formation_energy_eV": {"reaction": "2 HCl(g) + SiH4(g) → SiH2Cl2* + 2 H2(g)", "rev-vdW-DF2": -1.97, "r²SCAN+rVV10": -2.05, "optB88-vdW": -2.1, "RPBE": -1.25, "range": "0.85 eV, 46% of their mean size (0.13 eV without RPBE)", "signs": "agree"}, "desorption": {"about": "Whole, by detailed balance with an ideal gas, assuming that every collision sticks with no barrier, on 15 sites a nm². It may react sooner. The adsorbate's atoms vibrate harmonically on a rigid slab, with imaginary modes and those under 50 cm⁻¹ raised to that, which understates the entropy of what is loosely bound.", "°C": [200, 300, 400], "rev-vdW-DF2_zero_point_change_on_adsorbing_eV": 0.01, "free_energy_of_adsorption_at_10_Pa_eV": {"rev-vdW-DF2": [0.78, 1.0, 1.23], "r²SCAN+rVV10": [0.77, 0.99, 1.22], "optB88-vdW": [0.7, 0.93, 1.15]}, "log10_rate_constant_per_s": {"rev-vdW-DF2": [12.2, 12.7, 13.0], "r²SCAN+rVV10": [12.1, 12.6, 12.9], "optB88-vdW": [11.4, 12.0, 12.4], "range": [0.8, 0.7, 0.6]}, "unbound_at_this_structure_or_too_weakly_bound_for_a_rate_in": ["RPBE"]}, "in_rev-vdW-DF2": {"bonded": "no bond to the slab", "bonds_to_the_slab_Å": "none, and the nearest contact is 2.86 Å", "own_bonds_Å": {"Cl1–Si2": 2.06, "Si2–H3": 1.48, "Si2–H4": 1.48, "Si2–Cl5": 2.06}, "bader_charge_e": -0.04, "bader_charges_e": {"Cl1": -0.75, "Si2": 2.73, "H3": -0.63, "H4": -0.65, "Cl5": -0.75}, "work_function_eV": {"clean": 4.63, "with_it": 4.57}, "largest_move_of_a_slab_atom_Å": 0.04, "wavenumbers_cm-1": "12 20 25 43 46 81 176 492 545 561 674 822 903 2175 2211", "poses_and_their_eV_above_it_on_the_structures_mesh": [["no bond to the slab", 0.0], ["no bond to the slab", 0.02]], "structure_Å": "Cl1 0.00 0.00 3.33; Si2 -2.05 0.14 3.16; H3 -2.55 0.92 4.31; H4 -2.38 0.74 1.85; Cl5 -2.88 -1.74 3.26"}, "run_times": ["a search for a fragment's poses with the learned potential PET-MAD (89 atoms): 483 s on 16 vCPUs (AMD EPYC).", "relaxations with a learned potential, and not DFT (89 atoms): 19 s on one shared H100.", "rev-vdW-DF2 relaxation of a slab, 6 runs (84 to 89 atoms): 26 to 259 s each on 16 vCPUs (AMD EPYC).", "rev-vdW-DF2 single point on a slab, with a search for lower electronic states, 3 runs (84 to 89 atoms): 15 to 350 s each on 16 vCPUs (AMD EPYC).", "r²SCAN+rVV10 single point on a slab, with a search for lower electronic states, 2 runs (84 to 89 atoms): 90 to 125 s each on 16 vCPUs (AMD EPYC).", "optB88-vdW single point on a slab, with a search for lower electronic states, 2 runs (84 to 89 atoms): 30 to 59 s each on 16 vCPUs (AMD EPYC).", "RPBE single point on a slab, with a search for lower electronic states, 2 runs (84 to 89 atoms): 39 to 43 s each on 16 vCPUs (AMD EPYC, Intel Xeon).", "rev-vdW-DF2 force constants of an adsorbate by finite differences in the DFT code (89 atoms): 480 s on 16 vCPUs (AMD EPYC)."]}